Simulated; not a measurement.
{"fragment": "CH2C(C)CH", "formula": "C4H3", "face": "Ru(10-11)", "about": "Part of a network of reactions for the thermal atomic layer deposition of Ru on itself. The slab was cut from the crystal at rev-vdW-DF2's lattice (a = 2.711, c = 4.276 Å), and is 6.5 Å thick, with its lowest 50% of atoms held. In rev-vdW-DF2 its surface energy is 10% above that of the lowest face that was tried, (0001). In rev-vdW-DF2's tests of this slab with Cl, CO and an adatom, a finer k-mesh than the energies' moved an energy of adsorption by up to 0.02 eV (1.0%), a wider cell (where the site was the same) by 0.008 eV (0.4%), and more held layers by 0.09 eV (4.8%), where the percentages are of those energies' mean size.", "method": "Plane-wave PAW DFT. rev-vdW-DF2 made the structures and vibrations, from starts that learned potentials proposed, and r²SCAN+rVV10, optB88-vdW and RPBE are single points on those structures. optB88-vdW is close kin to rev-vdW-DF2, so their agreement shows little, and RPBE has no dispersion, so it binds large fragments too weakly. A star marks what is adsorbed. Each fragment is alone in its cell on a clean face, where a film that grows is crowded and rough. Energies are electronic, with no zero-point energy unless they say so. The slab is Ru56, with its lowest 28 atoms held, in a cell of 0.93 nm² by 22.5 Å, with a dipole correction. Its k-mesh is 2×2 shifted for structures and 3×3 for energies, which are extrapolated from a Gaussian smearing of 0.2 eV. Each energy had a search for lower electronic states. rev-vdW-DF2's also tested for a magnet, and the other methods have spin only where it found one. Free molecules and solids were relaxed in rev-vdW-DF2 too, in cells and meshes of their own, and each method has one cutoff for them and the slab. Atoms count as bonded within 1.22 times the sum of their covalent radii plus 0.1 Å, and hollows of different stacking aren't told apart. Wavenumbers are with the slab held still, so by the reduced mass the stretch of a bond to one of its atoms is too low, by up to about half where that atom is much the lighter.", "search": "The learned potential PET-MAD relaxed 112 starts, which were made by docking it at random sites. It then tried 64 changes to the lowest. Another learned potential relaxed 144 more starts. DFT relaxed 4 of the proposed structures.", "known_errors": ["Against 9 binding energies of H, O and small molecules on Ru, Rh and Ir, derived from measurements, the mean absolute error was 0.33 eV (29% of the mean size) in rev-vdW-DF2, 0.49 (43%) in r²SCAN+rVV10, 0.33 (29%) in optB88-vdW and 0.29 (25%) in RPBE. In rev-vdW-DF2, all of them were too strong. RPBE's error is mostly that of NH₃ and two alkanes, which it binds too weakly or not at all. In rev-vdW-DF2, 7 differences between them of over 0.2 eV (0.61 on average) were 25% off, and 100% had the right sign. So rev-vdW-DF2 missed our pass mark (0.2 eV and 25%, with differences under 50% off and 85% right in sign). Trends between faces are barely tested. No measured case had a halogen, a precursor or a large ligand, or was on Mo or a compound.", "A random 75 early fragments were searched again, about three times as hard and from another seed. In rev-vdW-DF2 that found a state over 0.1 eV lower (3% of a mean formation energy) in 6 of them, by at most 0.8 eV. The larger ones among them had had about 50 to 65 starts on PET-MAD, where later ones have 112."], "first_starts_that_became_something_else_on_PET-MAD": {"CHCCH2C*": 5, "CH2CCHC*": 4, "cyclo[C(C)CH2CH]*": 3, "cyclo[C(CH)CCH2]*": 1}, "formation_energy_eV": {"reaction": "4 CH4(g) → CH2C(C)CH* + 6.5 H2(g)", "rev-vdW-DF2": 3.2, "r²SCAN+rVV10": 3.53, "optB88-vdW": 3.42, "RPBE": 4.76, "range": "1.56 eV, 42% of their mean size (0.33 eV without RPBE)", "signs": "agree"}, "in_rev-vdW-DF2": {"bonded": "C to 4 Ru; C to 1 Ru (×2); C to 2 Ru", "bonds_to_the_slab_Å": {"C1–Ru(s)": [2.06, 2.09, 2.24, 2.27], "C2–Ru(s)": [2.19], "C3–Ru(s)": [2.08, 2.09], "C5–Ru(s)": [2.24]}, "own_bonds_Å": {"C1–C2": 1.46, "C2–C3": 1.5, "C3–H4": 1.1, "C2–C5": 1.43, "C5–H6": 1.09, "C5–H7": 1.09}, "bader_charge_e": -0.96, "bader_charges_e": {"C1": -0.57, "C2": -0.04, "C3": -0.37, "H4": 0.06, "C5": -0.14, "H6": 0.05, "H7": 0.04}, "work_function_eV": {"clean": 5.2, "with_it": 4.78}, "d_band_centre_of_the_bonded_atoms_when_clean_eV": -1.38, "largest_move_of_a_slab_atom_Å": 0.11, "wavenumbers_cm-1": "165 221 278 320 381 450 500 545 612 643 722 835 886 955 1024 1169 1237 1399 2988 3003 3098", "poses_and_their_eV_above_it_on_the_structures_mesh": [["C to 4 Ru; C to 1 Ru (×2); C to 2 Ru", 0.0], ["C to 4 Ru; C to 1 Ru (×2); C to 2 Ru", 0.3], ["C to 4 Ru; C to 1 Ru (×2); C to 3 Ru", 0.39], ["C to 3 Ru; C to 1 Ru (×2); C to 2 Ru", 0.44]], "structure_Å": "C1 0.00 0.00 0.87; C2 1.20 -0.26 1.66; C3 2.27 0.77 1.49; H4 2.56 1.40 2.35; C5 1.48 -1.62 2.04; H6 0.66 -2.26 2.36; H7 2.46 -1.82 2.49; Ru(s) 1.37 1.40 -0.28; Ru(s) 1.37 -1.41 -0.19; Ru(s) -1.30 1.38 0.05; Ru(s) -1.33 -1.38 0.04; Ru(s) 3.60 0.05 0.07"}, "run_times": ["a search for a fragment's poses with the learned potential PET-MAD (63 atoms): 309 s on 16 vCPUs (Intel Xeon).", "relaxations with a learned potential, and not DFT (63 atoms): 19 s on one shared H100.", "rev-vdW-DF2 relaxation of a slab, 5 runs (56 to 63 atoms): 27 to 89 s each on 16 vCPUs (AMD EPYC, Intel Xeon).", "rev-vdW-DF2 single point on a slab, with a search for lower electronic states, 3 runs (56 to 63 atoms): 19 to 328 s each on 16 vCPUs (AMD EPYC).", "r²SCAN+rVV10 single point on a slab, with a search for lower electronic states, 2 runs (56 to 63 atoms): 134 to 555 s each on 16 vCPUs (AMD EPYC, Intel Xeon).", "optB88-vdW single point on a slab, with a search for lower electronic states, 2 runs (56 to 63 atoms): 42 to 45 s each on 16 vCPUs (AMD EPYC).", "RPBE single point on a slab, with a search for lower electronic states, 2 runs (56 to 63 atoms): 26 to 65 s each on 16 vCPUs (AMD EPYC, Intel Xeon).", "rev-vdW-DF2 force constants of an adsorbate by finite differences in the DFT code, 2 runs (63 atoms): 319 to 425 s each on 16 vCPUs (Intel Xeon)."]}